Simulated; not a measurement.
{"formula": "CsK2CoO2", "space_group": "I4/mmm", "property": "infrared spectrum", "method": {"name": "r²SCAN, from the harmonic vibrations at Γ and the Born charges, with those charges from Berry phases, and with the electronic permittivity in HSE06", "program": "dft", "known_error": "In our tests of r²SCAN on 200 measured infrared and Raman lines of 41 crystals, half of the frequencies were within 1.6% and nine in ten within 7%, soft ones worst, but no intensity was compared with a measurement; none of those tests was on a magnet."}, "notes": ["In our tests HSE06's electronic permittivity was 5% below the measured one in MnO, and 7 to 25% below PBEsol+U's in four oxides.", "By symmetry, the optical modes are A1g + B1g + 2Eg, seen in Raman spectra alone; and 3A2u + 3Eu, seen in infrared spectra alone.", "Only a few kinds of bond are examined in naming a mode's motion, so it may also stretch others.", "The magnetic order has less symmetry than the atoms, and the modes are averaged over its domains, so any splitting that it causes is left out.", "The lines are at their harmonic, transverse frequencies. Stability away from Γ wasn't calculated. Intensities are areas, averaged over directions and for a mole of the formula as it's written. A relative one has the largest as 100, and is null where symmetry forbids the line. Brackets give the direction of the field that is absorbed. Only the main shares of the kinetic energy are given.", "The remaining notes are on the crystal's structure and ground state.", "r²SCAN can choose the wrong magnetic order, or give one to a crystal that really has none."], "caution": "The crystal's structure or ground state is in some doubt; see the notes after the results.", "structure": {"cell": {"a": 5.261, "c": 9.741}, "sites": [["Cs", "2a", 0, 0, 0], ["K", "4d", 0, 0.5, 0.25], ["Co", "2b", 0, 0, 0.5], ["O", "4e", 0, 0, 0.3212]], "relaxed_in": "r²SCAN", "starting_structure": "a calculated one from the Materials Project"}, "values": {"infrared_active_lines": 6, "strongest_line_cm-1": 709, "its_intensity_km_per_mol": 934, "total_intensity_km_per_mol": 1599, "highest_polar_longitudinal_frequency_cm-1": 786, "lines": [{"frequency_cm-1": 64, "symmetry": "Eu (⊥ c)", "relative_intensity": 5, "raman_active": false, "kinetic_energy": "Cs 56%, K 18%"}, {"frequency_cm-1": 70, "symmetry": "A2u (∥ c)", "relative_intensity": 11, "raman_active": false, "kinetic_energy": "Cs 48%, Co 32%, O 18%"}, {"frequency_cm-1": 118, "symmetry": "B1g", "relative_intensity": null, "raman_active": true, "kinetic_energy": "K 100%"}, {"frequency_cm-1": 134, "symmetry": "Eg", "relative_intensity": null, "raman_active": true, "kinetic_energy": "K 65%, O 35%"}, {"frequency_cm-1": 143, "symmetry": "Eu (⊥ c)", "relative_intensity": 36, "raman_active": false, "kinetic_energy": "Co 55%, K 45%"}, {"frequency_cm-1": 143, "symmetry": "A2u (∥ c)", "relative_intensity": 10, "raman_active": false, "kinetic_energy": "K 72%"}, {"frequency_cm-1": 206, "symmetry": "Eg", "relative_intensity": null, "raman_active": true, "kinetic_energy": "O 65%, K 35%", "motion": "turns CoO₂ groups"}, {"frequency_cm-1": 239, "symmetry": "Eu (⊥ c)", "relative_intensity": 9, "raman_active": false, "kinetic_energy": "O 77%", "motion": "bends CoO₂ groups"}, {"frequency_cm-1": 671, "symmetry": "A1g", "relative_intensity": null, "raman_active": true, "kinetic_energy": "O 100%", "motion": "stretches Co–O symmetrically"}, {"frequency_cm-1": 709, "symmetry": "A2u (∥ c)", "relative_intensity": 100, "raman_active": false, "kinetic_energy": "O 65%, Co 35%", "motion": "stretches Co–O antisymmetrically"}]}, "ground_state": {"method": "r²SCAN", "program": "dft", "energy_above_hull_meV_per_atom": 0, "magnetic_order": "antiferromagnetic"}, "notes_on_the_results": {"notes": ["The Born charges, as means over directions and each element's atoms, are 1.29 for Cs, 1.17 for K, −0.79 for Co and −1.42 for O. A line's dipole needn't follow from the mean Born charges, since their principal values run from −2.27 to 2.16 for Co and from −2.85 to −0.70 for O.", "The remaining notes are on the crystal's structure and ground state.", "In rougher runs, whose k-points may differ, another magnetic order lies only 0.5 meV per Co above the one that is given, and has a gap in r²SCAN that is about 0.3 eV narrower.", "Without a U, the gap in r²SCAN of a compound with moments on an open d shell can be several times too narrow."]}, "run_times": {"this_property": ["r²SCAN finite-difference Γ-point phonons with their ground state (12 atoms, 108 k-points, spin-polarised): 9.7 min on 16 vCPUs (AMD EPYC).", "r²SCAN single point with Berry-phase polarisation, 10 runs (12 atoms, 180 k-points, spin-polarised): 11 s to 2.9 min each on 16 vCPUs, summing to 9.6 min.", "HSE06 single point (12 atoms, 32 k-points, spin-polarised): 27 s on 16 vCPUs (AMD EPYC).", "HSE06 DFPT permittivity and Born charges with their ground state (12 atoms, 32 k-points, further k-points of its own for the field's response, spin-polarised): 3.9 min on 32 vCPUs (AMD EPYC).", "Together these used 7.3 vCPU-hours."]}}